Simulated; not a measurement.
{"material": "amorphous SiO₂/largely crystalline HfO₂ with an oxide layer of 50% Ra and 50% Zr", "family": "dipole layers between amorphous silica and largely crystalline hafnia", "design": {"dopant": "Zr", "codopant": "Ra", "share": 50}, "added_cations_1e14_per_cm2": {"Ra": 3.63, "Zr": 3.63}, "method": "Learned potentials made this structure. NEP89 quenched the two films, and PET-MAD relaxed them, and then, with every mass set to 25 u, melted the middle of the stack at 5000 K, held it at 3200 K for 4.5 ps, cooled it to 1400 K in 9 ps and then to 100 K, and relaxed it. r²SCAN at 500 eV (PAW, Γ point, dipole correction) then relaxed it for up to 12 steps, towards 0.12 eV/Å. Atoms tagged 0 stayed where the potentials put them, and those tagged 2 moved as one body. The undoped stacks' and crystalline oxides' values were calculated beforehand in the DFT code, with the same PAW files. A threshold shift is the vacuum step of a blank, which is the same stack with a layer of HfO₂, less this stack's.", "check_against_measurements": "This method missed its check: for six elements, differences between mean shifts were 0.32 V off, where 0.25 was allowed and predicting no change gives 0.44. That supports a large change's direction, and not its size. The other quantities are unchecked. No measured shift was compared for Ra. No measured shift was compared for Zr.", "limits": "There is no silicon channel, gate metal or fixed charge, and the layer was put at the interface by hand. The potentials have no explicit long-range electrostatics. PET-MAD's energies favour large dipoles more than r²SCAN's do, so it probably exaggerates differences between layers. The slab's free faces can set its gap. The melt's height is fixed by an assumed volume for each oxide, which the added thickness mostly repeats.", "note": "This is one small glass. Its step scatters from glass to glass by 0.6 to 1.2 V, depending on the layer, so only the mean of many is a prediction. A state's shares are as the DFT code divides it among the atoms, and another division would give other shares.", "zero_of_the_shifts": "The blank only adds HfO₂ to HfO₂, which should shift nothing, yet its vacuum step lies 0.26 ± 0.05 V from that of the stack with no layer, for an unknown cause. So the zero of these shifts is unsure by about that much, and those from the blank were mostly more negative than the measured ones.", "threshold_shift_of_all_cells_V": {"mean": -0.737, "standard_error": 0.071, "cells": 128, "mean_from_the_stack_with_no_layer": -0.472}, "r2SCAN": {"vacuum_step_hafnia_less_silica_eV": -0.185, "slab_gap_eV": 3.759, "highest_filled_state_shares": {"Si": 0.0, "O": 0.94, "Hf": 0.05, "Zr": 0.0, "Ra": 0.0}, "lowest_empty_state_shares": {"Si": 0.02, "O": 0.47, "Hf": 0.07, "Zr": 0.39, "Ra": 0.05}, "threshold_shift_V": -1.898, "largest_force_left_eV_per_angstrom": 0.085, "dopants": {"Ra": {"effective_coordination_number": 6.13, "oxygen_bond_angstrom": 2.769, "share_of_its_oxygens_on_Si": 0.15, "share_of_its_oxygens_on_Hf": 0.65}, "Zr": {"effective_coordination_number": 4.03, "oxygen_bond_angstrom": 2.007, "share_of_its_oxygens_on_Si": 0.47, "share_of_its_oxygens_on_Hf": 0.27}}, "Si_O_Si_bridges": 44, "oxygens_on_one_Si": 8, "O_O_bonds": 0}, "structure_from_the_learned_potentials": {"cell_angstrom": [10.5, 10.5, 30.0], "elements": "Si Si Si O O Si O Si O O O O O Si O Si O Si O O O Si O O Si O O O O O Si Si Si O Si Si O Si O O O O Si O Si O O O O O Si Si O O O Si Si O O O Si O O Si O O O O O O O O Hf O O O Hf O O O O O O O O O O O Hf Hf O O O O Hf O Hf Hf Hf Hf Hf O O O O Hf O Hf O Hf Hf O O O O Hf O O Hf O Hf Hf Hf O O Hf Hf O Hf Hf O O O O Hf O O O O O O O O O O O Zr O Ra O Zr Zr O Zr O Ra O O O O O Ra Ra O", "tags": "10000010011110101010001000001111110011000001101000111111111011110110100012221221221222211111122111212121121212221121112221122111221221211122122111111111111111111111", "positions_angstrom": [[4.022, 7.107, 12.053], [4.351, 6.326, 9.034], [2.448, 8.462, 8.185], [2.838, 4.144, 6.345], [7.627, 9.33, 5.487], [5.653, 1.527, 7.934], [5.0, 0.937, 9.287], [7.677, 0.293, 6.182], [6.146, 0.677, 6.615], [3.306, 5.97, 13.042], [5.622, 7.419, 12.242], [3.803, 6.478, 10.575], [3.251, 8.501, 12.492], [7.079, 5.138, 6.287], [7.413, 9.232, 10.866], [1.261, 4.443, 6.595], [1.186, 4.215, 11.07], [0.442, 7.311, 6.536], [2.937, 0.247, 11.016], [1.574, 8.473, 6.802], [0.241, 3.421, 5.794], [9.214, 2.897, 6.11], [9.183, 5.316, 12.254], [8.537, 1.519, 5.451], [8.112, 7.9, 6.117], [5.745, 7.101, 8.876], [7.882, 7.853, 7.738], [10.353, 6.924, 7.986], [9.316, 4.183, 9.882], [9.585, 9.911, 12.113], [0.106, 7.627, 9.417], [8.873, 9.9, 10.666], [6.111, 8.923, 11.73], [0.304, 6.277, 10.298], [7.291, 6.694, 8.727], [4.309, 4.074, 7.023], [3.738, 0.551, 13.52], [6.544, 3.651, 12.843], [3.362, 9.729, 8.533], [4.557, 2.524, 7.336], [8.149, 4.062, 5.726], [8.451, 0.153, 7.599], [8.473, 1.536, 8.468], [9.565, 8.755, 9.776], [4.035, 10.318, 9.87], [7.405, 5.312, 7.879], [1.511, 8.399, 9.492], [3.285, 7.091, 8.099], [7.002, 2.208, 8.538], [9.685, 7.836, 5.683], [2.809, 10.072, 12.488], [8.329, 4.986, 10.919], [7.936, 6.392, 10.169], [3.814, 5.341, 15.627], [9.861, 9.555, 14.716], [0.008, 9.225, 13.264], [4.361, 2.084, 13.82], [8.892, 0.875, 9.946], [1.381, 10.149, 13.202], [4.376, 4.826, 8.458], [3.992, 4.885, 14.134], [4.935, 9.256, 10.667], [8.576, 6.145, 14.962], [0.388, 4.646, 9.729], [0.984, 4.418, 8.214], [5.516, 2.36, 12.722], [3.344, 3.345, 13.88], [9.368, 2.627, 7.708], [6.965, 4.213, 11.365], [7.318, 6.586, 5.553], [1.026, 5.926, 5.957], [5.529, 4.662, 6.098], [1.32, 9.841, 20.528], [3.833, 6.398, 22.727], [6.32, 1.151, 24.486], [3.833, 9.897, 22.728], [6.658, 2.844, 20.426], [6.363, 6.398, 22.529], [1.116, 6.394, 22.55], [5.241, 4.555, 20.859], [6.32, 4.649, 24.483], [3.521, 1.144, 24.547], [5.212, 1.241, 20.891], [8.76, 8.145, 24.549], [1.075, 4.644, 24.506], [6.32, 8.154, 24.479], [9.09, 2.891, 22.734], [7.776, 4.532, 20.434], [6.572, 9.89, 20.364], [6.604, 6.406, 20.347], [7.757, 8.19, 20.524], [0.031, 6.421, 18.907], [7.165, 3.751, 16.164], [6.362, 9.904, 22.525], [2.372, 6.395, 24.13], [9.684, 1.102, 17.058], [1.427, 6.415, 20.399], [9.319, 4.673, 19.004], [10.208, 1.142, 23.029], [9.332, 1.088, 19.204], [7.613, 9.896, 24.114], [4.952, 1.751, 15.317], [1.117, 9.896, 22.548], [2.551, 4.658, 20.792], [7.932, 2.64, 18.606], [2.372, 2.893, 24.129], [5.31, 8.172, 20.777], [10.205, 4.642, 23.032], [0.002, 4.648, 20.798], [7.613, 6.395, 24.116], [2.372, 9.895, 24.13], [9.089, 9.893, 22.732], [5.46, 10.4, 18.743], [2.605, 6.052, 18.67], [6.365, 2.894, 22.526], [1.378, 2.927, 20.474], [0.036, 2.844, 18.972], [7.786, 1.113, 20.611], [7.613, 2.892, 24.115], [3.52, 8.145, 24.546], [4.951, 4.647, 23.01], [3.915, 4.688, 19.272], [9.229, 8.116, 19.158], [1.117, 2.889, 22.547], [3.836, 2.896, 22.73], [8.886, 9.955, 16.439], [3.963, 1.267, 19.15], [7.096, 0.344, 16.013], [4.95, 8.149, 23.008], [4.952, 1.147, 23.009], [9.274, 8.145, 17.08], [1.076, 8.146, 24.506], [8.759, 4.642, 24.547], [2.428, 8.232, 20.286], [10.206, 8.145, 23.032], [8.025, 6.379, 18.776], [2.483, 1.052, 20.512], [10.457, 8.111, 20.906], [1.076, 1.146, 24.506], [8.762, 1.141, 24.548], [2.952, 0.352, 17.756], [9.09, 6.394, 22.737], [3.519, 4.646, 24.544], [5.347, 2.862, 18.619], [7.848, 3.264, 13.661], [0.485, 4.683, 14.255], [8.989, 4.355, 14.99], [0.119, 9.851, 18.948], [1.566, 2.159, 16.507], [8.098, 9.94, 18.605], [6.666, 2.221, 17.076], [0.608, 5.616, 12.509], [6.222, 9.788, 13.08], [5.539, 10.206, 14.863], [9.752, 4.495, 16.944], [3.924, 8.344, 18.153], [5.359, 6.08, 18.773], [0.403, 7.648, 13.049], [5.571, 4.748, 13.643], [10.487, 1.151, 20.915], [4.977, 8.643, 15.68], [6.416, 6.391, 16.247], [0.73, 6.629, 16.242], [2.782, 3.014, 18.816]]}, "structure_after_r2SCAN": {"cell_angstrom": [10.5, 10.5, 30.0], "elements": "Si Si Si O O Si O Si O O O O O Si O Si O Si O O O Si O O Si O O O O O Si Si Si O Si Si O Si O O O O Si O Si O O O O O Si Si O O O Si Si O O O Si O O Si O O O O O O O O Hf O O O Hf O O O O O O O O O O O Hf Hf O O O O Hf O Hf Hf Hf Hf Hf O O O O Hf O Hf O Hf Hf O O O O Hf O O Hf O Hf Hf Hf O O Hf Hf O Hf Hf O O O O Hf O O O O O O O O O O O Zr O Ra O Zr Zr O Zr O Ra O O O O O Ra Ra O", "tags": "10000010011110101010001000001111110011000001101000111111111011110110100012221221221222211111122111212121121212221121112221122111221221211122122111111111111111111111", "positions_angstrom": [[4.102, 7.108, 12.034], [4.351, 6.326, 9.034], [2.448, 8.462, 8.185], [2.838, 4.144, 6.345], [7.627, 9.33, 5.487], [5.653, 1.527, 7.934], [4.996, 0.953, 9.279], [7.677, 0.293, 6.182], [6.146, 0.677, 6.615], [3.422, 5.956, 13.004], [5.709, 7.405, 12.135], [3.806, 6.49, 10.56], [3.364, 8.51, 12.486], [7.079, 5.138, 6.287], [7.461, 9.232, 10.782], [1.261, 4.443, 6.595], [1.251, 4.19, 11.016], [0.442, 7.311, 6.536], [2.981, 0.236, 11.007], [1.574, 8.473, 6.802], [0.241, 3.421, 5.794], [9.214, 2.897, 6.11], [9.263, 5.281, 12.211], [8.537, 1.519, 5.451], [8.112, 7.9, 6.117], [5.745, 7.101, 8.876], [7.882, 7.853, 7.738], [10.353, 6.924, 7.986], [9.339, 4.18, 9.846], [9.686, 9.876, 12.009], [0.118, 7.618, 9.416], [8.917, 9.901, 10.607], [6.166, 8.923, 11.657], [0.327, 6.263, 10.272], [7.291, 6.694, 8.727], [4.309, 4.074, 7.023], [3.796, 0.565, 13.486], [6.61, 3.615, 12.779], [3.362, 9.729, 8.533], [4.557, 2.524, 7.336], [8.149, 4.062, 5.726], [8.451, 0.153, 7.599], [8.473, 1.536, 8.468], [9.588, 8.779, 9.671], [4.057, 10.312, 9.859], [7.405, 5.312, 7.879], [1.529, 8.381, 9.498], [3.285, 7.091, 8.099], [7.002, 2.208, 8.538], [9.685, 7.836, 5.683], [2.878, 10.068, 12.486], [8.376, 4.99, 10.901], [7.982, 6.403, 10.147], [3.904, 5.365, 15.575], [9.866, 9.454, 14.58], [0.08, 9.175, 13.176], [4.444, 2.098, 13.756], [8.921, 0.896, 9.926], [1.442, 10.113, 13.166], [4.376, 4.826, 8.458], [4.101, 4.877, 14.099], [4.986, 9.239, 10.588], [8.74, 6.059, 14.801], [0.407, 4.638, 9.725], [0.984, 4.418, 8.214], [5.553, 2.355, 12.608], [3.427, 3.355, 13.832], [9.368, 2.627, 7.708], [7.005, 4.224, 11.309], [7.318, 6.586, 5.553], [1.026, 5.926, 5.957], [5.529, 4.662, 6.098], [1.443, 9.686, 20.332], [3.988, 6.254, 22.523], [6.475, 1.008, 24.282], [3.988, 9.754, 22.525], [6.781, 2.7, 20.226], [6.517, 6.255, 22.325], [1.27, 6.25, 22.346], [5.378, 4.411, 20.66], [6.474, 4.506, 24.28], [3.676, 1.001, 24.343], [5.34, 1.118, 20.673], [8.915, 8.002, 24.346], [1.23, 4.501, 24.302], [6.475, 8.011, 24.275], [9.244, 2.748, 22.531], [7.907, 4.387, 20.243], [6.682, 9.749, 20.158], [6.715, 6.27, 20.147], [7.877, 8.052, 20.323], [0.138, 6.287, 18.728], [7.313, 3.774, 16.04], [6.517, 9.761, 22.321], [2.527, 6.252, 23.926], [9.816, 0.967, 16.885], [1.557, 6.271, 20.198], [9.443, 4.542, 18.824], [10.362, 0.999, 22.826], [9.461, 0.963, 19.027], [7.768, 9.753, 23.91], [5.09, 1.791, 15.225], [1.271, 9.753, 22.345], [2.696, 4.526, 20.615], [8.059, 2.512, 18.416], [2.526, 2.75, 23.926], [5.44, 8.029, 20.594], [10.359, 4.499, 22.828], [0.148, 4.502, 20.596], [7.768, 6.252, 23.913], [2.526, 9.752, 23.926], [9.244, 9.75, 22.529], [5.561, 10.213, 18.554], [2.687, 5.884, 18.471], [6.519, 2.751, 22.323], [1.531, 2.781, 20.269], [0.168, 2.7, 18.797], [7.918, 0.979, 20.423], [7.767, 2.749, 23.912], [3.675, 8.002, 24.342], [5.106, 4.504, 22.806], [4.036, 4.559, 19.082], [9.352, 7.969, 18.973], [1.272, 2.746, 22.344], [3.99, 2.753, 22.527], [8.954, 9.847, 16.33], [4.082, 1.118, 18.871], [7.184, 0.28, 15.881], [5.105, 8.006, 22.804], [5.107, 1.004, 22.806], [9.395, 8.028, 16.918], [1.231, 8.003, 24.303], [8.914, 4.499, 24.344], [2.545, 8.082, 20.083], [10.36, 8.002, 22.828], [8.137, 6.235, 18.593], [2.617, 0.866, 20.235], [10.585, 7.969, 20.714], [1.231, 1.003, 24.303], [8.917, 0.998, 24.344], [3.128, 0.302, 17.402], [9.245, 6.251, 22.534], [3.674, 4.503, 24.341], [5.47, 2.739, 18.393], [7.922, 3.177, 13.548], [0.638, 4.581, 14.144], [9.119, 4.278, 14.87], [0.219, 9.72, 18.771], [1.572, 2.248, 16.356], [8.206, 9.815, 18.432], [6.785, 2.199, 16.866], [0.702, 5.583, 12.481], [6.271, 9.814, 12.978], [5.587, 10.187, 14.781], [9.934, 4.34, 16.786], [3.987, 8.181, 17.916], [5.464, 5.961, 18.594], [0.515, 7.619, 12.935], [5.673, 4.72, 13.605], [10.634, 1.015, 20.722], [5.064, 8.562, 15.455], [6.623, 6.403, 16.169], [0.956, 6.538, 16.154], [2.916, 2.888, 18.633]]}, "run_times": ["melt and quench of 2 cells with the learned potential PET-MAD, 64 runs (164 atoms): 1,951 to 5,797 s each on 4 vCPUs (AMD EPYC, Intel Xeon).", "r²SCAN relaxation, 128 runs (164 atoms): 260 to 1,866 s each on 16 vCPUs (AMD EPYC, Intel Xeon).", "HSE06 single point, 4 runs (164 atoms): 632 to 1,075 s each on 16 vCPUs (AMD EPYC, Intel Xeon)."]}